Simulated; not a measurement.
{"formula": "Co3(SeO3)3·H2O", "space_group": "P-1", "property": "band gap and magnetic moments under pressure", "method": {"name": "r²SCAN+U (U = 2.3 eV on Co), from cells of slightly less and more volume with the shape and atoms relaxed, at 0 K", "program": "dft", "known_error": "In our tests of r²SCAN on nine mostly stiff crystals without moments, the gap's dE/d ln V was on average 1.0 eV from the measured one and its dE/dP 7 meV per GPa, though a soft crystal's error per GPa can be many times that, and those tests say nothing of a magnet's slopes."}, "notes": ["The remaining notes are on the crystal's structure and ground state.", "In our tests on oxides, the gap in r²SCAN with a U missed measured ones by 0.5 eV on average, and was about as often too wide as too narrow.", "r²SCAN+U can choose the wrong magnetic order, or give one to a crystal that really has none."], "structure": {"cell": {"a": 8.121, "b": 8.27, "c": 8.54, "alpha": 69.28, "beta": 62.95, "gamma": 67.54}, "sites": [["Co", "1a", 0, 0, 0], ["Co", "1h", 0.5, 0.5, 0.5], ["Co", "2i", 0.1538, 0.5368, 0.2978], ["Co", "2i", 0.2168, 0.3559, 0.8896], ["H", "2i", 0.4455, 0.3084, 0.0999], ["H", "2i", 0.4612, 0.6238, 0.814], ["Se", "2i", 0.0675, 0.7324, 0.7375], ["Se", "2i", 0.2966, 0.1694, 0.5629], ["Se", "2i", 0.3248, 0.8283, 0.2007], ["O", "2i", 0.0354, 0.4457, 0.1735], ["O", "2i", 0.0463, 0.195, 0.065], ["O", "2i", 0.0976, 0.3269, 0.5269], ["O", "2i", 0.1968, 0.7861, 0.1138], ["O", "2i", 0.2091, 0.0203, 0.7475], ["O", "2i", 0.2884, 0.6027, 0.7427], ["O", "2i", 0.3102, 0.6395, 0.3731], ["O", "2i", 0.3661, 0.2886, 0.6425], ["O", "2i", 0.4181, 0.3721, 0.1913], ["O", "2i", 0.4487, 0.2259, 0.9538]], "relaxed_in": "r²SCAN+U (U = 2.3 eV on Co)", "starting_structure": "a measured one from the Crystallography Open Database"}, "values": {"gap_slope_with_pressure_meV_per_GPa": -40.8, "gap_slope_with_log_volume_eV": 1.56, "least_direct_gap_slope_with_log_volume_eV": 1.31, "log_moment_slope_with_log_volume": 0.02, "hydrostatic_bulk_modulus_GPa": 38.3}, "ground_state": {"method": "r²SCAN+U", "program": "dft", "energy_above_hull_meV_per_atom": 0, "band_gap_eV": 3.3, "magnetic_order": "antiferromagnetic"}, "notes_on_the_results": {"notes": ["With 2% less and more volume (steps of 0.02 in ln V), and the shape and atoms relaxed, in the same magnetic order, the pressure changes by +0.81 and −0.72 GPa, which is a bulk modulus of 38.3 GPa. Each 1% of volume changes a by 0.15%, b by 0.49% and c by 0.45%, and the angles too.", "The r²SCAN+U gap changes by −34 meV when squeezed and by +28 meV when stretched, so dE/d ln V is 1.56 eV and dE/dP is −40.8 meV per GPa.", "The least direct gap changes by −28 meV when squeezed and by +25 meV when stretched, so its dE/d ln V is 1.31 eV and its dE/dP is −34.1 meV per GPa.", "The integral of the spin density's size, which is 0.49 μB per atom, changes by −0.04% when squeezed and by +0.04% when stretched, so d ln m/d ln V is 0.02."]}, "run_times": {"this_property": ["r²SCAN+U relaxation in a fixed cell, 9 runs (72 atoms, 48 k-points, spin-polarised): from 5.8 min to 40 min (both of those: 7 steps) on 16 vCPUs, summing to 2.1 h.", "r²SCAN+U single point with band energies, 3 runs (72 atoms, 48 k-points, bands at 29 k-points, spin-polarised): 2.7 to 7.2 min each on 16 vCPUs (Intel Xeon), summing to 15 min.", "Together these used 38 vCPU-hours."]}}